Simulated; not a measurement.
{"formula": "Li4NpO5", "space_group": "I4/m", "property": "surface energy and band edges", "of": {"face": "(1 0 1)", "terminations": ["Li, with O at 0.31 Å beneath it as cut", "O, with Li at 0.36 Å, O at 0.74 Å and Np at 1.06 Å beneath it as cut"]}, "method": {"name": "r²SCAN on a slab, with HSE06 for the band edges that are marked so", "program": "dft", "known_error": "Magnets with a gap are untested, and on ten faces of other crystals ionisation energies were on average 0.8 eV too low in r²SCAN and 0.4 eV off in HSE06, and up to 1.7 and 1.1 too low."}, "notes": ["The slab was started in the crystal's magnetic order, and no other was tried at the face.", "Its f electrons can settle in other orbitals than the crystal's, which isn't checked directly. In our tests that moved a metal's surface energy by about 0.1 J/m², and made an oxide's far too high.", "The band edges are the crystal's own, and leave out the face's states in the gap, which either side may hold.", "The moments are sizes, for each element's outermost atoms, however deep those lie. Each is within a sphere whose radius is about 0.4 of its atom's shortest bond, so a change in that bond at the face changes the value by that alone.", "The cut breaks 30.1 Li–O (2.02 to 2.28 Å) and 3.8 Np–O (2.21 Å) bonds per nm², for the two new faces together.", "The slab's two sides differ, so its energy and stress are their means, and any pair of numbers is in the order of the terminations.", "The slab's atoms weren't shaken in DFT, so any distortion that orders the orbitals at the face may have been missed. In our tests with a U on six faces whose ions have a choice of orbitals, shaking lowered two surface energies, by 12 and 23%.", "The slab is bare and stoichiometric. A learned potential (PET-OMat) chose its cut and starting positions, from which r²SCAN relaxed it, with its middle held. A reconstruction may have been missed.", "The remaining notes are on the crystal's structure and ground state.", "A partly filled 5f shell has several states in r²SCAN, and a calculation can end in one that is up to 0.1 eV per atom above the lowest, with another gap and another ranking of the magnetic orders.", "The ground state's moments on neptunium are the spins alone, without the orbital moments that spin–orbit coupling brings. The real moments on neptunium, and their order, may be quite different, or they may vanish.", "r²SCAN puts the filled 5f levels of neptunium too high and the empty ones too low, so the real gap may be much wider than r²SCAN's, as it was by 1.5 to 2 eV in our tests of three dioxides.", "With spin–orbit coupling a gap in r²SCAN is usually too narrow, so it needn't be nearer the real one than the gap without.", "r²SCAN can choose the wrong magnetic order, or give one to a crystal that really has none."], "values": {"mean_surface_energy_J_per_m2": 0.91, "ionisation_energy_eV": [4.64, 5.12], "electron_affinity_eV": [2.61, 3.09], "ionisation_energy_hse06_eV": [6.18, 6.56], "electron_affinity_hse06_eV": [2.08, 2.46], "filled_surface_states_above_valence_top_eV": 0.16, "empty_surface_states_below_conduction_bottom_eV": 0.13, "mean_tensile_surface_stress_averaged_over_directions_N_per_m": -0.2, "outer_atoms_move_out_from_slab_middle_A": [{"Li": -0.29}, {"O": -0.14}], "moment_within_spheres_of_topmost_atoms_μB": [{"Np": 0.99}, {"Np": 0.9}], "their_moment_within_spheres_in_the_crystal_μB": [{"Np": 0.97}, {"Np": 0.97}]}, "structure": {"cell": {"a": 6.654, "c": 4.416}, "sites": [["Li", "8h", 0.1886, 0.4153, 0], ["Np", "2a", 0, 0, 0], ["O", "2b", 0, 0, 0.5], ["O", "8h", 0.0871, 0.7132, 0]], "relaxed_in": "r²SCAN", "starting_structure": "a calculated one from the Materials Project", "slab": {"atoms": 200, "thickness_A": 18.4, "surface_cell": {"a": 7.99, "b": 13.31, "gamma": 90.0}}}, "ground_state": {"method": "r²SCAN", "program": "dft", "energy_above_hull_meV_per_atom": 0, "magnetic_order": "antiferromagnetic"}, "notes_on_the_results": {"notes": ["The values leave out spin–orbit coupling, which takes the crystal's gap from 2.03 to 1.66 eV, and can move both band edges."]}, "run_times": {"this_property": ["The learned potential PET-OMat, first guess at the structure, which DFT may not use (40 atoms): 10 s on 4 vCPUs (AMD EPYC).", "The learned potential PET-OMat, screening and relaxations of candidate slabs, 6 runs: from 7 s (at most 96 atoms) to 9.0 min (at most 200 atoms, 8 faces) on 16 vCPUs (AMD EPYC), summing to 16 min.", "r²SCAN relaxation in a fixed cell, 6 runs (spin-polarised, cell with vacuum): from 16 min (120 atoms, 4 k-points, 5 steps) to 4.7 h (200 atoms, 6 k-points, 8 steps) on 16 vCPUs (Intel Xeon), summing to 6.8 h.", "r²SCAN single point, 13 runs (spin-polarised): from 22 s (40 atoms, 54 k-points) to 2.3 h (200 atoms, 6 k-points, cell with vacuum) on 16 vCPUs, summing to 4.1 h.", "r²SCAN single point with band energies, 4 runs (spin-polarised): from 19 s (40 atoms, 3×3×3 k-mesh, bands at 1 k-point) to 1.9 h (200 atoms, 6 k-points, bands at 17 k-points, cell with vacuum) on 16 vCPUs, summing to 3.0 h.", "HSE06 single point with band energies, 2 runs (40 atoms, 3×3×3 k-mesh, bands at 1 k-point, spin-polarised): 4.6 to 4.8 min each on 16 vCPUs (Intel Xeon).", "PBEsol+U single point, 2 runs (40 atoms, 2×2×2 k-mesh, spin-polarised): 7 to 9 s each on 4 vCPUs (AMD EPYC).", "PBEsol+U search for the lowest filling of the orbitals (40 atoms, 2×2×2 k-mesh, spin-polarised, light settings): 12 s on 4 vCPUs (AMD EPYC).", "HSE06 single point, 3 runs (120 atoms, spin-polarised, cell with vacuum): from 78 min (2 k-points) to 4.9 h (4 k-points) on 32 vCPUs (Intel Xeon), summing to 10 h.", "Together these used 560 vCPU-hours.", "These runs were for 3 cuts of its faces together."]}}